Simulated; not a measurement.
{"formula": "Rb2Na3ReO6", "space_group": "C2/m", "property": "point defect", "of": {"defect": "Mo on Re's site"}, "method": {"name": "HSE06 supercell at one k-point, with the atoms held where r²SCAN left them after a search in PBEsol, and corrected for its size", "program": "VASP 6.6.1, with our DFT code for the band gap and the permittivities, and pydefect 0.10.1 for the correction"}, "notes": ["Charges from +3 to −1 were calculated, in a supercell of 48 atoms whose images lie 9.6 Å apart. There, at one mean-value k-point, away from Γ, VASP relaxed 17 defect structures with PBEsol, and then, with r²SCAN, the best at each charge that the defect held. A relaxation stops, often at its first step in the second functional, once it is predicted to gain under 4 meV more in the first or 8 meV in the second, and that gain is counted. One that runs out of steps may have up to 50 meV left. The size correction (after Kumagai and Oba) uses a static permittivity of 10.0 to 17.6 by axis.", "This Mo has no valence electron left to give once the defect's charge is −1, so at +1 the further holes are on the host's atoms. Only the nearest neighbours are listed, so longer bonds may be left out.", "The remaining notes are on the crystal's structure and ground state.", "The gap in r²SCAN is typically 20 to 30% too narrow, by our tests."], "caution": "Some of these results are doubtful; see the notes after them.", "values": {"host_band_gap_eV": 3.54, "stable_charges": [1, 0, -1], "further_charges_may_be_stable": true, "transition_levels": [{"charges": "+1/0", "above_valence_band_eV": 1.7, "below_conduction_band_eV": 1.84}, {"charges": "0/-1", "above_valence_band_eV": 1.72, "below_conduction_band_eV": 1.82}]}, "structure": {"cell": {"a": 5.78, "b": 10.392, "c": 6.466, "beta": 115.15}, "sites": [["Rb", "4g", 0, 0.3251, 0], ["Na", "2a", 0, 0, 0], ["Na", "4h", 0, 0.1659, 0.5], ["Re", "2d", 0, 0.5, 0.5], ["O", "4i", 0.3033, 0, 0.6673], ["O", "8j", 0.2179, 0.371, 0.6952]], "relaxed_in": "r²SCAN", "starting_structure": "a calculated one from the Open Quantum Materials Database"}, "ground_state": {"method": "r²SCAN", "program": "our DFT code", "energy_above_hull_meV_per_atom": 43, "magnetic_order": "none"}, "notes_on_the_results": {"notes": ["VASP then ran HSE06 on four of the defect's structures and on the perfect cell, with the atoms held. Those are the states that were stable in r²SCAN or might become so, with any other spin that lay lowest in PBEsol but that neither of the two could hold, and the hybrid hasn't tested any other charge. The valence-band top is the perfect cell's highest level, moved by r²SCAN's step from its k-point to the true top, and the gap of 3.5 eV is HSE06's by our DFT code. These values leave out spin–orbit coupling, which narrows the ground state's gap by 0.05 eV.", "A charge of +2 isn't counted, since in r²SCAN the last carrier at +2 lies on the host, and is repelled by the defect.", "As the Fermi level rises through the gap, the defect's charge seems to go from +2 to +1, then 0, then −1. (+2/+1) isn't settled, and came out 0.13 eV above the valence-band top and 3.41 eV below the conduction-band bottom. (+1/0) lies 1.70 eV above the valence-band top and 1.84 eV below the conduction-band bottom. (0/−1) lies 1.72 eV above the valence-band top and 1.82 eV below the conduction-band bottom.", "Counting from the valence-band top, the study from r²SCAN's energies, in the same gap, has (+2/+1) at 0.44 eV; (+1/0) at 1.45 eV; (0/−1) at 1.63 eV. Not all of that study's levels are settled.", "At a charge of −1, it has 6 O at 1.92 to 1.96 Å, where Re had 6 O at 1.87 to 1.90 Å. At a charge of 0, with one unpaired electron and 80% of the atoms' spin on one O, it has 5 O at 1.82 to 1.93 Å, where Re had 6 O at 1.87 to 1.90 Å (of which 1 O is now 2.22 Å away). At a charge of +1, it has 5 O at 1.80 to 2.06 Å, where Re had 6 O at 1.87 to 1.90 Å (of which 1 O is now 2.27 Å away), and lies 0.5 Å off the site, and one O atom has moved 1.0 Å off its site, and two O have formed a bond of 1.50 Å. At a charge of +2, with one unpaired electron and 82% of the atoms' spin on two O, it has 5 O at 1.77 to 2.16 Å, where Re had 6 O at 1.87 to 1.90 Å (of which 1 O is now 2.40 Å away), and lies 0.5 Å off the site, and one O atom has moved 1.2 Å off its site, and two O have formed a bond of 1.41 Å.", "At a charge of +2, HSE06 leaves a force of 2.4 eV/Å, net of any in the perfect cell, on an atom, so that state might gain up to some tenths of an eV by relaxing.", "Where Mo has a partly filled d or f shell, its levels are less sure, since its structures and spins come from semilocal functionals, and a hybrid too can misplace such a shell. That near the valence-band top, and at so high a charge, (+2/+1) may not lie in the gap at all, given the error of the correction for the cell's size.", "The charge 0 is stable by only 0.01 eV, which is within this method's error, so it may not be stable at all. HSE06 often makes so wide a gap too narrow, by a few tenths of an eV or, in the widest, by over 2 eV, so levels may lie further from one edge or both than is given, and one just inside the true gap may be missed."], "on_the_method": {"known_error": "Only two deep acceptors' levels were checked, which were 0.06 and 0.13 eV deeper than measured."}}, "run_times": {"this_property": ["Our DFT code, r²SCAN single point (12 atoms, 4×4×4 k-mesh): 11 s on 4 vCPUs (Intel Xeon).", "Our DFT code, HSE06 single point (12 atoms, 4×4×4 k-mesh): 22 s on 16 vCPUs (AMD EPYC).", "Our DFT code, r²SCAN single point with band energies (12 atoms, 5×5×5 k-mesh, bands at 4 k-points): 13 s on 4 vCPUs (Intel Xeon).", "Our DFT code, r²SCAN DFPT Γ-point phonons, permittivity and Born charges with their ground state (12 atoms, 100 k-points, further k-points of its own for the field's response): 41 s on 16 vCPUs (Intel Xeon).", "pydefect, finite-size charge corrections, 21 runs: 2 to 3 s each on 4 vCPUs, summing to 51 s.", "Its runs, timed or not, include those on the perfect crystal, and the semilocal search for the defect's structures."]}}